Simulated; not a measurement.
{"property": "formation energy and charge levels of a defect in a 2D semiconductor or insulator", "host": "monolayer HfSe₂ (1T)", "formula": "HfSe2", "defect": "an adatom of Mo", "symbol": "Mo_ad", "series": ["Adatoms on monolayer HfSe₂, with what is put in changing", "Monolayers with Mo as an adatom, with the host changing"], "method": "Plane-wave PAW DFT in our DFT code, on a free-standing monolayer that repeats only in its plane, with no symmetry and no vibrations. r²SCAN+rVV10 made 133 rough relaxations in a cell of 36 sites at one k-point, from different sites, remade bonds, random moves and net spins, and from the lowest neutral shapes among 120 relaxations in a learned potential. The search had no starts from the learned potential PET-MAD. In 3,051 other cases its starts gave a neutral form over 0.1 eV (4% of a typical gap) below the other first starts' in 1.0%, and such a form of another defect in 2.4%. That test covered only neutral states. r²SCAN+rVV10 relaxed the lowest few at each charge in the main cell of 108 sites at Γ, and HSE06, which has no dispersion here, relaxed the lowest few of those, and each charge's shape at the next. r²SCAN+rVV10 also tried HSE06's lowest. rev-vdW-DF2 relaxed only r²SCAN+rVV10's lowest, or failing that HSE06's. Each of these three functionals has its own lattice, which is held. Forces were brought under 0.025 eV/Å. The charges from −2 to +2 were tried. The screened hybrid is a single point on HSE06's structure. It is r²SCAN with a share of exact exchange that follows the sheet's calculated screening, from 8% at short range to 100% at long range. Spin–orbit coupling is only in the values that name it, which are single points with any moment along the normal. Each listed charge's lowest state in the main cell was tested by our DFT code's search for lower electronic states. A charged cell is corrected to a lone defect by our own form of the dielectric-slab correction (after Komsa and others, Phys. Rev. X 4, 031044), with r²SCAN+rVV10's static polarisabilities and the far atoms' potentials.", "lab_check_and_known_error": "This kind missed its lab check for levels, sites and ionisation energies, and passed it for the type of doping. The levels were measured by tunnelling in Mo and W dichalcogenides on substrates, while these sheets are free, and are themselves uncertain by 0.1 to 0.35 eV. With spin–orbit shifts added, HSE06's one-electron levels missed 21 measured depths by 0.30 eV on average (14% of the gap, against a mark of 10%), mostly by being shallower, and ordered 87% of clearly different pairs rightly. Its charge transition levels missed 12 by 0.29 eV (15%), the screened hybrid's by 0.27 (14%), and both ordered only 55% rightly. HSE06 had the measured type of doping in 24 of 26 cases, and the site, shape or spin in 10 of 14, some of them measured on thicker crystals, and two hosts' ionisation energies missed by 3% on average. Before doubtful measurements were set aside those were 25 of 29, 10 of 15 and, for three hosts, 6%. No formation energy was checked against a measurement. In r²SCAN+rVV10, and mostly in Mo and W dichalcogenides, a cell about twice as large moved formation energies and levels by 0.02 eV on average (under 1% of the mean energy or gap), though a shallow carrier's can move by 0.2. In that functional VASP repeated 49 formation energies to 0.02 eV on average (0.7% of their mean size), and 99 levels to under 0.01 eV (0.3% of the gap). In 59 cases from across this kind, a search with three times the starts found an HSE06 state that was over 0.1 eV lower (4% of a typical gap) at 10 of 195 charges, by up to 0.85 eV, though at none in a Mo or W dichalcogenide.", "definitions": "A defect counts as named while its guests stay near their sites and no other atom leaves its own by most of a bond. Other defects of the same atoms, such as swaps, weren't searched in full. Charge transition levels are thermodynamic, between the lowest shapes and spins found at each charge, and include the weakly screened energy of charging a sheet in vacuum. Of the band gaps, only the screened hybrid's and G₀W₀'s have that energy too, so a level just beyond another method's edge (a negative depth) can be inside a free sheet's gap. The screened hybrid's depths can be a few tenths of an eV too large, as its gap is mostly wider than G₀W₀'s and lacks spin–orbit coupling. A substrate or a dielectric would narrow the gap, and make donors and acceptors shallower. A carrier spreads over the cell if its mean weight on the outer half of the atoms is over 60% of that on all. A charge that is only such a carrier isn't counted, and a method that doesn't hold a charge has no value for its levels. A defect that is positive at mid-gap acts as a donor, and one that is negative as an acceptor, while a neutral one may still be a deep trap. There two charges are given where a level lies within 0.1 eV, and a neutral defect's spread carrier counts as given up. The screening length is 2π times the in-plane polarisability. One-electron levels are Kohn–Sham eigenvalues above that method's valence band, aligned by the far atoms with no charge correction. They're among the ten bands on either side of the last filled one, less those that spread over the cell. Without spin or spin–orbit coupling each holds two electrons. HSE06's solid reservoirs have r²SCAN+rVV10's cells, which are scaled to its own minimum unless they hold layers, chains or molecules. In a limit that is rich in one of the host's elements, the monolayer sets the other's, and no further compound is considered. A method in which the monolayer is unstable against its elements has no such limits. Heights count from the bent sheet, and nearest atoms are in Å from the defect's middle, with z along the normal. Moments are Hirshfeld's. A small v is a vacancy.", "notes": ["In the screened hybrid the charge -2 is stable over less than 0.15 eV, which is within the method's error."], "host_values": {"lattice_constants_Å": {"HSE06": [3.771], "r²SCAN+rVV10": [3.755], "rev-vdW-DF2": [3.75]}, "bonds_in_HSE06_Å": {"Hf–Se": [2.68]}, "band_gap_eV": {"HSE06": 1.36, "screened hybrid": 2.06, "r²SCAN+rVV10": 0.95, "rev-vdW-DF2": 0.57, "r²SCAN+rVV10 with spin–orbit coupling": 0.78, "G₀W₀ from r²SCAN, on HSE06's structure": 2.03}, "valence_band_from_the_vacuum_eV": {"HSE06": -6.14, "screened hybrid": -6.49, "r²SCAN+rVV10": -5.9, "rev-vdW-DF2": -5.69, "r²SCAN+rVV10 with spin–orbit coupling": -5.71}, "static_screening_length_in_r²SCAN+rVV10_Å": 133.8, "formation_energy_eV_per_formula_unit": {"HSE06": -4.65, "r²SCAN+rVV10": -4.4, "rev-vdW-DF2": -3.82}}, "formation_energy_when_neutral_eV": {"caution": "Some of these results are doubtful; see the notes after them.", "from bcc Mo": {"HSE06": 2.91, "r²SCAN+rVV10": 3.09, "rev-vdW-DF2": 2.78}, "notes_on_the_results": {"caution": ["The defect overlaps its images, so this value depends on the cell's size. In r²SCAN+rVV10 it moves by +0.17 eV from Γ to the zone's boundary."]}}, "energy_released_as_the_free_neutral_atom_joins_the_sheet_eV": {"HSE06": 2.36, "r²SCAN+rVV10": 2.89, "rev-vdW-DF2": 3.98}, "charge_with_the_Fermi_level_at_mid_gap": {"HSE06": "0", "screened hybrid": "0", "r²SCAN+rVV10": "0", "rev-vdW-DF2": "0"}, "charges_stable_within_the_gap": {"HSE06": [2, 1, 0], "screened hybrid": [2, 1, 0, -1, -2]}, "charge_transition_levels": [{"transition": "(+2/+1)", "from_the_vacuum_eV": {"HSE06": -5.81, "screened hybrid": -5.86, "r²SCAN+rVV10": -5.77, "rev-vdW-DF2": -5.7, "r²SCAN+rVV10 with spin–orbit coupling": -5.75}, "above_the_valence_band_eV": {"HSE06": 0.33, "screened hybrid": 0.64, "r²SCAN+rVV10": 0.13, "rev-vdW-DF2": -0.01, "r²SCAN+rVV10 with spin–orbit coupling": -0.04}, "below_the_conduction_band_eV": {"HSE06": 1.04, "screened hybrid": 1.42, "r²SCAN+rVV10": 0.82, "rev-vdW-DF2": 0.58, "r²SCAN+rVV10 with spin–orbit coupling": 0.82}}, {"transition": "(+1/0)", "from_the_vacuum_eV": {"HSE06": -5.65, "screened hybrid": -5.67, "r²SCAN+rVV10": -5.76, "rev-vdW-DF2": -5.91, "r²SCAN+rVV10 with spin–orbit coupling": -5.74}, "above_the_valence_band_eV": {"HSE06": 0.49, "screened hybrid": 0.82, "r²SCAN+rVV10": 0.14, "rev-vdW-DF2": -0.22, "r²SCAN+rVV10 with spin–orbit coupling": -0.02}, "below_the_conduction_band_eV": {"HSE06": 0.87, "screened hybrid": 1.24, "r²SCAN+rVV10": 0.81, "rev-vdW-DF2": 0.79, "r²SCAN+rVV10 with spin–orbit coupling": 0.8}}, {"transition": "(0/-1)", "from_the_vacuum_eV": {"HSE06": -4.76, "screened hybrid": -4.81, "r²SCAN+rVV10": -4.8, "r²SCAN+rVV10 with spin–orbit coupling": -4.79}, "above_the_valence_band_eV": {"HSE06": 1.38, "screened hybrid": 1.68, "r²SCAN+rVV10": 1.1, "r²SCAN+rVV10 with spin–orbit coupling": 0.93}, "below_the_conduction_band_eV": {"HSE06": -0.01, "screened hybrid": 0.37, "r²SCAN+rVV10": -0.15, "r²SCAN+rVV10 with spin–orbit coupling": -0.15}}, {"transition": "(-1/-2)", "from_the_vacuum_eV": {"HSE06": -4.41, "screened hybrid": -4.46, "r²SCAN+rVV10": -4.48, "r²SCAN+rVV10 with spin–orbit coupling": -4.46}, "above_the_valence_band_eV": {"HSE06": 1.73, "screened hybrid": 2.03, "r²SCAN+rVV10": 1.42, "r²SCAN+rVV10 with spin–orbit coupling": 1.25}, "below_the_conduction_band_eV": {"HSE06": -0.37, "screened hybrid": 0.02, "r²SCAN+rVV10": -0.46, "r²SCAN+rVV10 with spin–orbit coupling": -0.47}}], "agreement_of_the_methods": "HSE06, r²SCAN+rVV10 and rev-vdW-DF2 agree on the sign of the formation energy from the elements, and span 0.31 eV, or 10% of the largest. HSE06, screened hybrid, r²SCAN+rVV10 and rev-vdW-DF2 agree on its charge at mid-gap. From the vacuum, the 4 functionals' (+2/+1) levels span 0.16 eV, or 12% of HSE06's gap. From the vacuum, the 4 functionals' (+1/0) levels span 0.26 eV, or 19% of HSE06's gap. From the vacuum, the 3 functionals' (0/-1) levels span 0.05 eV, or 4% of HSE06's gap. From the vacuum, the 3 functionals' (-1/-2) levels span 0.07 eV, or 5% of HSE06's gap.", "states": [{"charge": 2, "method": "HSE06", "net_spin_μB": 0, "structure": "One Mo lies 0.01 Å beyond the sheet's outer plane of atoms, in line with a site of Se on the sheet's far side along the normal, with 4 Se at 2.42 (×3) and 2.66 Å and 3 Hf at 2.89 Å. The sheet bends by 0.2 Å across the cell.", "Bader_charges_e": ["Mo +0.66"], "one_electron_levels_in_the_gap_eV": {"HSE06": ["0.05 (×2): filled, 70% on Se, 20% on Mo, 10% on Hf", "1.24 (×2): empty, 46% on Hf, 38% on Se, 16% on Mo"], "r²SCAN+rVV10 with spin–orbit coupling": ["0.03 (×2): filled", "0.66 (×4): empty"]}, "charge_correction_eV": 1.85, "nearest_atoms": ["Mo 0.00 0.00 1.72", "Se 2.09 1.20 1.81", "Se -0.01 -2.42 1.81", "Se -2.09 1.22 1.81", "Se 0.00 0.00 -0.93", "Hf 2.09 -1.20 0.13", "Hf -0.02 2.42 0.13", "Hf -2.09 -1.22 0.14"], "next_states_found": [{"higher_by_eV": {"HSE06": 0.13}, "net_spin_μB": 2, "structure": "One Mo lies 1.50 Å from the sheet's middle plane, in line with a site of Se on the sheet's far side along the normal, with 4 Se at 2.34, 2.48 (×2) and 2.60 Å and 3 Hf at 2.85 (×2) and 3.09 Å. Of the host's atoms, these have drawn apart: Hf–Se from 2.68 to 3.28 Å and Hf–Se from 2.68 to 3.30 Å. The sheet bends by 0.2 Å across the cell."}, {"higher_by_eV": {"HSE06": 0.3}, "net_spin_μB": 4, "structure": "One Mo lies 0.02 Å beyond the sheet's outer plane of atoms, in line with a site of Se on the sheet's far side along the normal, with 4 Se at 2.45 (×3) and 2.55 Å and 3 Hf at 2.97 Å. The sheet bends by 0.3 Å across the cell."}]}, {"charge": 1, "method": "HSE06", "net_spin_μB": 1, "structure": "One Mo lies 1.54 Å from the sheet's middle plane, in line with a site of Se on the sheet's far side along the normal, with 4 Se at 2.38, 2.50 (×2) and 2.64 Å and 3 Hf at 2.83 (×2) and 2.92 Å. Of the host's atoms, these have drawn apart: Hf–Se from 2.68 to 3.13 Å. The sheet bends by 0.2 Å across the cell.", "largest_moments_μB": ["Mo 0.81"], "Bader_charges_e": ["Mo +0.56"], "one_electron_levels_in_the_gap_eV": {"HSE06": ["0.37: up, filled, 55% on Se, 23% on Mo, 22% on Hf", "1.29: up, empty, 52% on Hf, 39% on Se, 9% on Mo", "0.10: down, filled, 66% on Se, 21% on Mo, 13% on Hf", "0.32: down, filled, 62% on Se, 21% on Hf, 18% on Mo"], "r²SCAN+rVV10 with spin–orbit coupling": ["0.17: filled", "0.24: filled", "0.68: empty"]}, "charge_correction_eV": 0.49, "nearest_atoms": ["Mo 0.00 0.00 1.74", "Se 2.05 1.18 1.96", "Se -0.18 -2.49 1.78", "Se -2.24 1.09 1.78", "Se -0.12 -0.07 -0.89", "Hf 1.91 -1.39 0.19", "Hf -0.25 2.34 0.18", "Hf -2.19 -1.27 0.28"], "next_states_found": [{"higher_by_eV": {"HSE06": 0.15}, "net_spin_μB": 1, "structure": "One Mo lies 0.68 Å beyond the sheet's outer plane of atoms, in line with a site of Se on the sheet's far side along the normal, with 3 Se at 2.43 Å and 3 Hf at 2.90 (×2) and 3.32 Å."}, {"higher_by_eV": {"HSE06": 0.17}, "net_spin_μB": 5, "structure": "One Mo lies 0.99 Å beyond the sheet's outer plane of atoms, in line with a site of Se on the sheet's far side along the normal, with 3 Se at 2.54 Å and 3 Hf at 3.35 Å."}]}, {"charge": 0, "method": "HSE06", "net_spin_μB": 0, "structure": "One Mo lies 0.62 Å beyond the sheet's outer plane of atoms, in line with a site of Se on the sheet's far side along the normal, with 3 Se at 2.45 Å and 3 Hf at 2.90 Å.", "Bader_charges_e": ["Mo +0.40"], "one_electron_levels_in_the_gap_eV": {"HSE06": [], "r²SCAN+rVV10 with spin–orbit coupling": []}, "nearest_atoms": ["Mo 0.00 0.00 2.27", "Se 2.07 1.20 1.76", "Se 0.00 -2.39 1.76", "Se -2.07 1.20 1.76", "Hf 1.76 -1.02 0.21", "Hf 0.00 2.04 0.21", "Hf -1.77 -1.02 0.21", "Se 0.00 0.00 -1.54"], "next_states_found": [{"higher_by_eV": {"HSE06": 0.28}, "net_spin_μB": 2, "structure": "One Mo lies 0.04 Å beyond the sheet's outer plane of atoms, in line with a site of Se on the sheet's far side along the normal, with 4 Se at 2.47 (×3) and 2.64 Å and 3 Hf at 2.84 Å. The sheet bends by 0.3 Å across the cell."}]}, {"charge": -1, "method": "HSE06", "net_spin_μB": 1, "structure": "One Mo lies 0.64 Å beyond the sheet's outer plane of atoms, in line with a site of Se on the sheet's far side along the normal, with 3 Se at 2.46 Å and 3 Hf at 2.91 Å.", "largest_moments_μB": ["Mo 0.98"], "Bader_charges_e": ["Mo +0.31"], "one_electron_levels_in_the_gap_eV": {"HSE06": ["0.03: up, filled, 65% on Se, 19% on Mo, 16% on Hf", "0.71: up, filled, 45% on Mo, 35% on Se, 20% on Hf", "0.18: down, filled, 46% on Se, 28% on Mo, 27% on Hf", "0.24: down, filled, 40% on Se, 30% on Hf, 30% on Mo"], "r²SCAN+rVV10 with spin–orbit coupling": ["0.05: filled", "0.62: filled"]}, "charge_correction_eV": 0.37, "nearest_atoms": ["Mo 0.00 0.00 2.30", "Se 0.00 -2.39 1.75", "Se 2.08 1.20 1.76", "Se -2.08 1.20 1.75", "Hf 1.76 -1.02 0.23", "Hf -1.76 -1.02 0.23", "Hf 0.00 2.02 0.19", "Se 0.00 -0.01 -1.54"], "next_states_found": [{"higher_by_eV": {"HSE06": 0.3}, "net_spin_μB": 3, "structure": "One Mo lies 0.75 Å beyond the sheet's outer plane of atoms, in line with a site of Se on the sheet's far side along the normal, with 3 Se at 2.48 Å and 3 Hf at 3.00 (×2) and 3.14 Å."}]}, {"charge": -2, "method": "HSE06", "net_spin_μB": 2, "structure": "One Mo lies 0.68 Å beyond the sheet's outer plane of atoms, in line with a site of Se on the sheet's far side along the normal, with 3 Se at 2.46 Å and 3 Hf at 2.96 Å. The sheet bends by 0.1 Å across the cell.", "largest_moments_μB": ["Mo 1.93", "Se 0.08", "Se 0.08", "Se 0.08", "Hf -0.05", "Hf -0.05", "Hf -0.05"], "Bader_charges_e": ["Mo +0.27"], "one_electron_levels_in_the_gap_eV": {"HSE06": ["0.77 (×2): up, filled, 45% on Mo, 33% on Se, 22% on Hf", "0.32: down, filled, 39% on Hf, 33% on Se, 28% on Mo", "0.56 (×2): down, filled, 41% on Hf, 32% on Se, 27% on Mo"], "r²SCAN+rVV10 with spin–orbit coupling": ["0.20 (×2): filled", "0.63 (×2): filled"]}, "charge_correction_eV": 1.66, "nearest_atoms": ["Mo 0.00 0.00 2.36", "Se 2.06 1.19 1.76", "Se 0.00 -2.38 1.76", "Se -2.07 1.19 1.76", "Hf 0.00 2.04 0.22", "Hf 1.76 -1.02 0.22", "Hf -1.77 -1.02 0.22", "Se 0.00 0.00 -1.53"]}], "lowest_neutral_shapes_of_the_search": [{"method": "r²SCAN+rVV10, roughly, in the small cell", "above_the_lowest_eV": 0.0, "net_spin_μB": 0, "structure": "One Mo lies 0.59 Å beyond the sheet's outer plane of atoms, in line with a site of Se on the sheet's far side along the normal, with 3 Se at 2.44 Å and 3 Hf at 2.88 (×2) and 2.90 Å."}, {"method": "r²SCAN+rVV10, roughly, in the small cell", "above_the_lowest_eV": 0.33, "net_spin_μB": 2, "structure": "One Mo lies 1.54 Å from the sheet's middle plane, in line with a site of Se on the sheet's far side along the normal, with 4 Se at 2.45 (×3) and 2.65 Å and 3 Hf at 2.82 Å."}, {"method": "r²SCAN+rVV10, roughly, in the small cell", "above_the_lowest_eV": 0.56, "net_spin_μB": 4, "structure": "One Mo lies 0.78 Å beyond the sheet's outer plane of atoms, in line with a site of Se on the sheet's far side along the normal, with 3 Se at 2.49 Å and 3 Hf at 3.08 (×2) and 3.14 Å."}, {"method": "r²SCAN+rVV10, roughly, in the small cell", "above_the_lowest_eV": 0.83, "net_spin_μB": 4, "structure": "One Mo lies 1.17 Å beyond the sheet's outer plane of atoms, in line with a site of Hf along the normal, with 3 Se at 2.55 and 2.57 (×2) Å and 1 Hf at 2.74 Å."}], "run_times": ["r²SCAN+rVV10 single point in our DFT code (36 atoms): 17 s on 4 vCPUs (AMD EPYC).", "r²SCAN+rVV10 rough relaxations of the search, up to eight in turn, in our DFT code, 25 runs (37 atoms): 82 to 3,770 s each on 4 vCPUs (AMD EPYC 9755).", "relaxations with a learned potential, and not DFT (37 atoms): 3 s on one shared H100.", "r²SCAN+rVV10 single point in our DFT code, 7 runs (108 to 109 atoms): 53 to 364 s each on 16 vCPUs (AMD EPYC, AMD EPYC 9755).", "r²SCAN+rVV10 relaxation in our DFT code, 15 runs (109 atoms): 276 to 888 s each on 16 vCPUs (AMD EPYC 9755, Intel Xeon 6975P-C).", "HSE06 single point in our DFT code (108 atoms): 14 s on one H200.", "HSE06 relaxation in our DFT code, 17 runs (109 atoms): 17 to 41 s each on one H100.", "HSE06 search for a lower electronic state in our DFT code, 5 runs (109 atoms): 52 to 114 s each on one H100.", "r²SCAN+rVV10 search for a lower electronic state in our DFT code, 6 runs (109 atoms): 592 to 1,723 s each on 16 vCPUs (AMD EPYC 9755).", "screened hybrid single point in our DFT code (108 atoms): 35 s on one H200.", "screened hybrid single point with a search for a lower electronic state in our DFT code, 5 runs (109 atoms): 73 to 272 s each on one H100.", "rev-vdW-DF2 single point in our DFT code (108 atoms): 38 s on 16 vCPUs (AMD EPYC).", "rev-vdW-DF2 relaxation with a search for a lower electronic state in our DFT code, 5 runs (109 atoms): 173 to 886 s each on 16 vCPUs (AMD EPYC 9755).", "r²SCAN+rVV10 spin–orbit single point in our DFT code (108 atoms): 21 s on one H100.", "r²SCAN+rVV10 spin–orbit single point with a search for a lower electronic state in our DFT code, 5 runs (109 atoms): 27 to 89 s each on one H100."]}